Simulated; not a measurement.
{"formula": "Ca3NiMnO6", "space_group": "R-3c", "property": "effective masses", "method": {"name": "r²SCAN+U without spin–orbit coupling or phonons, as the bare bands' conductivity masses, averaged over each edge's carriers at 300 K", "program": "The DFT code and BoltzTraP2 26.3.1"}, "notes": ["A carrier's mass is the harmonic mean over directions.", "The distance to the next band is the least at one k-point, among the states within 0.1 eV of the edge.", "A density-of-states mass is that of one band with both spins which would hold as many carriers.", "The moments are held in their order, which a real crystal may have lost at 300 K. Another order, even of nearly the same energy, can halve or double a heavy mass.", "These masses can depend strongly on the U, and with the same U two codes differed by a quarter in one of our tests. Real carriers in such a crystal may hop as small polarons, which are left out.", "Coordinates of k are in the reciprocal axes of the conventional cell.", "The remaining notes are on the crystal's structure and ground state.", "In our tests on oxides, the gap in r²SCAN with a U missed measured ones by 0.5 eV on average, and was about as often too wide as too narrow.", "r²SCAN+U can choose the wrong magnetic order, or give one to a crystal that really has none."], "caution": "Some of these results are doubtful; see the notes after them.", "structure": {"cell": {"a": 9.104, "c": 10.543}, "sites": [["Ca", "18e", 0.3619, 0, 0.25], ["Ni", "6a", 0, 0, 0.25], ["Mn", "6b", 0, 0, 0], ["O", "36f", 0.0302, 0.1799, 0.3916]], "relaxed_in": "r²SCAN+U (U = 2.4 eV on Ni and 1.7 eV on Mn)", "starting_structure": "a calculated one from the Materials Project"}, "values": {"electron_mass_mₑ": 4.3, "electron_masses_by_direction_mₑ": {"in the ab plane": 4.1, "along c": 4.8}, "electron_density_of_states_mass_mₑ": 5.6, "effective_density_of_conduction_states_at_300_K_per_cm3": 3.3e+20, "conduction_bottom_at": "Γ", "distance_to_the_next_conduction_band_of_its_spin_eV": 0.0, "distance_to_the_conduction_bottom_of_the_other_spin_eV": 0.31, "hole_mass_mₑ": 4.3, "hole_masses_by_direction_mₑ": {"in the ab plane": 5.1, "along c": 3.3}, "hole_density_of_states_mass_mₑ": 6.8, "effective_density_of_valence_states_at_300_K_per_cm3": 4.5e+20, "valence_top_at": "zone-boundary point k = (0.5, 0.5, 0)", "distance_to_the_next_valence_band_of_its_spin_eV": 0.0, "distance_to_the_valence_top_of_the_other_spin_eV": 0.03}, "ground_state": {"method": "r²SCAN+U", "program": "dft", "energy_above_hull_meV_per_atom": 2, "magnetic_order": "ferrimagnetic", "kind_of_order_is_decided_in_this_method": false}, "notes_on_the_results": {"notes": ["Two bands of one spin meet at the conduction bottom.", "The remaining notes are on the crystal's structure and ground state.", "The magnetic order is undecided, since the lowest states are too close to rank with confidence.", "The gap depends on the order: in r²SCAN+U and on the same k-points, another state, with opposed spins and no net moment, has a gap that is 0.09 eV wider."], "on_the_method": {"known_error": "We have no test on magnets or on bands as narrow as its electrons' and holes', whose masses depend strongly on the functional and the U, and whose real carriers often hop as small polarons."}}, "run_times": {"this_property": ["r²SCAN+U single point with band energies, 6 runs (22 atoms, 160 k-points, spin-polarised): from 14 s (bands at 1 k-point) to 2.0 min (bands at 320 k-points) on 16 vCPUs, summing to 6.4 min.", "BoltzTraP2, band interpolation and Boltzmann transport (22 atoms, 18 bands, 469 irreducible k-points): 10 s on 4 vCPUs (AMD EPYC).", "Together these used 1.7 vCPU-hours."]}}